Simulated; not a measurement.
{"formula": "V2WSe4S2", "space_group": "P3m1", "property": "magnetic ground state among collinear orders", "method": {"name": "r²SCAN+rVV10", "program": "dft", "known_error": "On insulators without a U in our tests, it told rightly whether a magnet has a net moment or is an antiferromagnet in 124 of 135, missed measured ordered moments by 0.4 μB on average, and gave an order to 9 of 22 that really have none. Its competing phases and elements may have used one too. Put on one zero, their energies agreed within 0.13 meV per atom in nine of ten, but about one magnetic run in fifty ended in another state."}, "notes": ["The moments are spins alone, and a site's is that within a sphere whose radius is about 0.4 of its atom's shortest bond.", "A label such as V1 counts that element's sites, in the structure's order.", "The values with spin–orbit coupling rest on a further run, with no atom moved and the spins started along c. All the others leave it out."], "caution": "Some of these results are doubtful; see the notes after them.", "structure": {"cell": {"a": 3.265, "c": 19.705}, "sites": [["V", "1a", 0, 0, 0], ["V", "1b", "1/3", "2/3", 0.3293], ["W", "1a", 0, 0, 0.6506], ["Se", "1a", 0, 0, 0.2481], ["Se", "1a", 0, 0, 0.4105], ["Se", "1b", "1/3", "2/3", 0.0812], ["Se", "1b", "1/3", "2/3", 0.9188], ["S", "1b", "1/3", "2/3", 0.5729], ["S", "1b", "1/3", "2/3", 0.7283]], "relaxed_in": "r²SCAN+rVV10", "starting_structure": "a calculated one from the Alexandria database"}, "values": {"magnetic_order": "ferrimagnetic", "kind_of_order_is_decided_in_this_method": false, "net_moment_μB_per_formula_unit": 0.0, "site_moments_μB": {"V1": 1.0, "V2": -1.0, "Se1": 0.08, "Se2": 0.08, "Se3": -0.08, "Se4": -0.08}, "with_spin_orbit": {"sizes_of_spin_moments_μB": {"V": 1.0}}, "without_it_on_the_same_k_points": {"sizes_of_spin_moments_μB": {"V": 1.0}}, "list_of_orders": [{"order": "spins opposed in none of the V1–V1 pairs at 3.27 Å, all of the V1–V2 pairs at 6.76 Å and none at 13.35 Å", "energy_meV_per_magnetic_atom": -1.0}, {"order": "the ground state's order (spins opposed in none of the V1–V1 pairs at 3.27 Å, all of the V1–V2 pairs at 6.76 Å and all at 13.35 Å)", "energy_meV_per_magnetic_atom": -1.0}, {"order": "spins opposed in none of the V1–V1 pairs at 3.27 Å, none of the V1–V2 pairs at 6.76 Å and all at 13.35 Å", "energy_meV_per_magnetic_atom": 0.0}, {"order": "parallel spins", "energy_meV_per_magnetic_atom": 0}]}, "ground_state": {"method": "r²SCAN+rVV10", "program": "dft", "energy_above_hull_meV_per_atom": 29}, "notes_on_the_results": {"notes": ["By their coarse meshes of k-points, the list's energies can be several meV off.", "The magnetic order is undecided, since the lowest states are too close to rank with confidence. One of them has a net moment of 2.0 μB per formula unit, and the values are for another. Its opposed V moments are equal, as in an antiferromagnet, and it counts as ferrimagnetic only because no symmetry relates their sites. Spins are parallel out to 6.53 Å, and opposed in all of the V1–V2 pairs at 6.76 Å and in all at 7.51 Å.", "This is the lowest state found from 19 collinear starts. The list's distances and energies, per V, are from rougher runs with fewer k-points, on the structure relaxed from parallel spins. With the full k-points, and relaxed only where that promised a gain, this state lies 1.0 meV per V below parallel spins. Relaxing this order promised next to no gain, so its structure is the one to which the parallel start relaxed. The list leaves out further states, from +21 up.", "Calculated moments can open a gap as narrow as this crystal's in one that is really a metal, as r²SCAN's do in TaSe₂, though a real gap may also be wider."]}}